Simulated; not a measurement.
{"formula": "BaFe2Nb4O14", "space_group": "P-1", "property": "orbital make-up of the electronic states", "method": {"name": "r²SCAN+U (U = 2.5 eV on Fe), with Löwdin's projections of the states", "program": "our DFT code", "known_error": "In our tests on eleven compounds of Cr to Ni, VASP's U, which acts on other orbitals than our DFT code's, gave the d states 1 to 9 points more of the valence edge, in one made the lowest empty state another band's, and moved the d states' centre up by up to 0.4 eV and the anion's p down by up to 0.6 in the five where those were compared, while another choice of orbitals often changes a share by 10 to 60% of itself."}, "notes": ["Our DFT code projects the states on free atoms' orbitals, made orthogonal by Löwdin's method, and our own script averages over energy, so counts and shares are approximate.", "A shell's centre is the mean energy of the middle 80% of its filled states, over all its element's atoms, and its marks are the means around their 10% and 90% points. Its count includes its share of the bonds, so a formally empty shell has one too.", "What a shell has below the lowest energy that is counted, as in the 2s bands of N, O and F, is left out, so its count can be short.", "Energies are from the valence-band top, and states are counted down to −12 eV, or −17 for Ba 5p. A shell may have gaps between its marks, so its centre is a mean and needn't be a level. Weight in a distant band can pull a mark far out, and the centre too.", "The U lowers the filled states of the shell that it acts on and raises the empty ones, so these figures depend on its size.", "The shares of the highest filled and the lowest empty state are means over any states that are degenerate with them. Those within 0.3 eV can differ, since a flatter band nearby can outweigh that state.", "The rest of the states lies in shells that aren't named, such as most elements' outer s, or in no orbital, as between the atoms. Most metals' empty p shells aren't projected on, so their neighbours' counts and shares take in part of that weight.", "The empty d shell of Ba is projected on for the shares, and not for the counts.", "The d shell of Ba is wide enough to take in part of the neighbours' states, so its weight in the filled states can be too high.", "These states are calculated without spin–orbit coupling, which would split Ba 5p.", "The remaining notes are on the crystal's structure and ground state.", "In our tests on oxides, the gap in r²SCAN with a U missed measured ones by 0.5 eV on average, and was about as often too wide as too narrow.", "r²SCAN+U can choose the wrong magnetic order, or give one to a crystal that really has none."], "structure": {"cell": {"a": 6.525, "b": 6.722, "c": 8.925, "alpha": 109.93, "beta": 99.2, "gamma": 98.13}, "sites": [["Ba", "1a", 0, 0, 0], ["Fe", "2i", 0.299, 0.6296, 0.7832], ["Nb", "2i", 0.2975, 0.5001, 0.3573], ["Nb", "2i", 0.4664, 0.1621, 0.7992], ["O", "2i", 0.0135, 0.426, 0.2684], ["O", "2i", 0.281, 0.9028, 0.7413], ["O", "2i", 0.3089, 0.367, 0.8428], ["O", "2i", 0.3316, 0.4614, 0.5575], ["O", "2i", 0.3266, 0.7986, 0.0197], ["O", "2i", 0.3701, 0.2891, 0.1903], ["O", "2i", 0.3814, 0.786, 0.3554]], "relaxed_in": "r²SCAN+U (U = 2.5 eV on Fe)", "starting_structure": "a calculated one from the Materials Project"}, "values": {"filled_shells": {"Ba 5p": {"electrons_per_atom": 5.9, "centre_eV": -10.78, "lower_mark_eV": -10.9, "upper_mark_eV": -10.3}, "Fe 3d": {"electrons_per_atom": 5.6, "centre_eV": -5.48, "lower_mark_eV": -6.4, "upper_mark_eV": -1.6}, "Nb 4d": {"electrons_per_atom": 2.6, "centre_eV": -3.28, "lower_mark_eV": -4.6, "upper_mark_eV": -1.6}, "O 2p": {"electrons_per_atom": 4.9, "centre_eV": -2.17, "lower_mark_eV": -4.2, "upper_mark_eV": -0.6}}, "shares_within_0.3_eV_of_the_valence_band_top_percent": {"O 2p": 81, "Fe 3d": 12, "Nb 4d": 3, "the rest": 4}, "shares_within_0.3_eV_of_the_conduction_band_bottom_percent": {"Fe 3d": 85, "Nb 4d": 7, "O 2p": 6, "the rest": 1}, "shares_of_the_highest_filled_state_percent": {"O 2p": 83, "Fe 3d": 11, "Nb 4d": 2, "the rest": 3}, "shares_of_the_lowest_empty_state_percent": {"Fe 3d": 85, "Nb 4d": 9, "O 2p": 4, "the rest": 2}}, "ground_state": {"method": "r²SCAN+U", "program": "our DFT code", "energy_above_hull_meV_per_atom": 147, "magnetic_order": "antiferromagnetic"}, "notes_on_the_results": {"notes": ["The highest energy at which Ba 5p holds most of the states is −10.64 eV, and the next band begins 4.20 eV above that."]}, "run_times": {"this_property": ["Our DFT code, r²SCAN+U single point with density of states, 2 runs (42 atoms, 36 k-points, 315-point k-mesh for the density of states, spin-polarised): 5.1 to 5.3 min each on 16 vCPUs (AMD EPYC).", "Of these, the runs added for the analysis of the shells (methods run: r²SCAN+U) used 85 vCPU-minutes.", "Of these, the runs added for the analysis of the band edges (methods run: r²SCAN+U) used 82 vCPU-minutes.", "A calculation may also rest on runs that weren't added for it."]}}